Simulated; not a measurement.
{"material": "amorphous Hf₈₉Al₁₁ oxide", "nominal_atomic_percent": {"Al": 3.74, "Hf": 30.22, "O": 66.04}, "how_its_cells_were_made": "The learned potential PET-MAD-S 1.6 cooled 6 melts of about 101 atoms (starting temperature 4000 to 4500 K) at 91 to 260 K/ps, with its pressure corrected to DFT's, to 45% of their starting temperature, and then to 300 K in a few ps. VASP, in r²SCAN+rVV10 without spin, then relaxed each glass's atoms and volume at 0 K. Springs kept the hot anions from pairing. So fast a quench leaves more disorder than a real glass has, and the composition may really crystallise or unmix.", "cell": "Number 6 of 6. One cell's values scatter about the glass's.", "atoms_in_the_cell": {"Al": 2, "Hf": 31, "O": 65}, "structure": {"method": "A learned potential's quench, last relaxed in r²SCAN+rVV10 by our DFT code.", "cubic_cell_side_angstrom": 10.77, "positions_angstrom": {"Al": [[5.69, 8.24, 7.4], [5.98, 3.06, 2.74]], "Hf": [[9.32, 9.2, 7.96], [3.88, 6.1, 9.55], [7.39, 8.3, 2.69], [1.87, 10.49, 5.83], [3.51, 7.27, 1.53], [6.67, 8.71, 10.05], [4.1, 10.77, 9.2], [0.64, 3.35, 6.27], [3.68, 5.44, 6.5], [8.96, 3.13, 0.81], [9.57, 0.17, 10.49], [4.34, 2.27, 7.11], [2.22, 0.39, 1.19], [8.09, 1.51, 7.26], [6.31, 5.53, 0.71], [0.92, 3.54, 9.93], [5.89, 0.29, 4.94], [9.25, 10.39, 4.43], [0.99, 7.17, 7.11], [3.98, 3.14, 0.27], [0.52, 5.15, 3.0], [9.28, 6.54, 10.37], [0.48, 8.47, 2.68], [1.02, 8.7, 10.28], [8.64, 2.72, 4.27], [6.45, 5.3, 4.58], [6.2, 0.71, 1.02], [2.86, 2.46, 4.0], [6.84, 4.91, 8.14], [9.32, 6.24, 5.33], [3.98, 8.05, 4.61]], "O": [[9.72, 1.27, 3.5], [4.1, 3.12, 2.59], [5.36, 8.84, 5.8], [4.29, 2.12, 9.15], [8.15, 1.16, 0.75], [9.64, 4.51, 4.17], [2.5, 10.11, 10.12], [2.51, 6.14, 8.01], [3.28, 0.43, 7.36], [7.68, 3.16, 8.28], [1.36, 1.62, 5.5], [0.04, 10.08, 9.13], [0.48, 9.67, 4.37], [2.38, 9.02, 1.87], [1.38, 9.08, 7.11], [7.72, 7.02, 1.1], [5.98, 1.13, 3.04], [7.68, 5.43, 6.28], [0.19, 5.41, 6.34], [4.31, 1.63, 5.12], [2.53, 7.03, 5.63], [5.13, 6.53, 7.69], [4.98, 7.86, 2.86], [2.8, 4.36, 9.83], [10.52, 6.89, 3.77], [10.44, 5.03, 9.79], [7.74, 1.09, 5.18], [10.67, 7.54, 8.91], [2.03, 6.57, 2.66], [4.7, 6.04, 4.89], [0.33, 10.17, 0.97], [10.64, 4.07, 1.49], [9.46, 10.53, 6.45], [5.27, 4.12, 6.96], [7.71, 6.8, 4.08], [5.3, 7.28, 0.02], [7.92, 3.12, 2.46], [7.27, 8.79, 7.92], [6.04, 1.06, 6.94], [2.09, 2.33, 0.48], [2.89, 3.62, 6.28], [6.59, 3.33, 4.52], [10.29, 2.06, 10.42], [8.09, 4.72, 0.1], [2.17, 0.97, 3.02], [8.71, 8.9, 10.15], [9.25, 9.06, 2.76], [2.61, 7.37, 10.46], [5.96, 2.86, 0.87], [7.62, 6.55, 9.17], [9.49, 2.7, 6.22], [5.49, 4.74, 9.7], [6.6, 9.5, 1.27], [3.32, 9.88, 4.66], [0.94, 2.92, 8.11], [4.77, 8.88, 8.74], [4.16, 0.82, 0.65], [6.07, 10.67, 9.9], [6.15, 4.97, 2.61], [9.78, 7.8, 6.45], [1.5, 3.96, 4.17], [10.72, 7.49, 0.87], [7.24, 9.67, 4.18], [8.55, 0.35, 8.75], [4.1, 5.35, 0.92]]}}, "density": {"method": "The volume that VASP's r²SCAN+rVV10 gave after the learned potential's quench.", "known_error": "It was 4% from the measured density (root mean square) in 45 oxide glasses and dense films.", "g_per_cm3": 8.81}, "thermal_conductivity": {"method": "Calculated by the harmonic theory of Allen and Feldman, in r²SCAN+rVV10 without spin, by our plane-wave PAW DFT code. That relaxed the cell's atoms again at its volume, to 0.003 eV/Å, and found its force constants by perturbation theory, at 500 eV and Γ. They were interpolated to 4×4×4 wavevectors, with the long-ranged forces of the Born charges. A mode's diffusivity sums its couplings to the others by the heat flux, and we gave that sum's delta function a Gaussian's standard deviation of 1.1 meV, which is four spacings of the lower half of the modes. The modes have Bose–Einstein statistics, and the structure is frozen at every temperature. Anharmonicity, the long free paths of sound waves, any electrons' heat and a film's interfaces are left out.", "known_error": "It usually reads low, and it failed its check on films. For about 55 bulk oxide glasses at room temperature, it gave a median 0.8 of the measured value, and 0.65 to 1.1 for eight in ten. About a quarter of those were measured as diffusivities, which we multiplied by our own heat capacities. For 19 oxide and nitride films the median was 0.8 too, but that range was 0.5 to 1.6, and it predicted the changes between one laboratory's films no better than assuming none. In–Zn and In–Ga–Zn oxides read 0.45 to 0.75, and no oxide of Hf or Zr could be checked. Other temperatures are nearly unchecked, and the cold values can be much lower still, as Si₃N₄'s was at 100 K.", "cautions": ["Some of these results are doubtful; see the notes after them."], "at_300_k_w_per_m_k": 0.785, "along_x_y_and_z_at_300_k_w_per_m_k": [0.784, 0.842, 0.73], "by_temperature_w_per_m_k": {"100 K": 0.399, "150 K": 0.538, "200 K": 0.645, "250 K": 0.726, "300 K": 0.785, "400 K": 0.862, "500 K": 0.905, "600 K": 0.932}, "notes_on_the_results": {"cautions": ["In this cell, some interpolated modes away from Γ are imaginary, and are left out."]}}, "dielectric_response": {"method": "Perturbation theory in r²SCAN+rVV10 by our DFT code, on a shifted 2×2×2 mesh, with the ions' part from the harmonic modes at Γ. One soft mode can dominate that part in a cell.", "known_error": "These weren't themselves checked against measurements. In 356 oxide cells both constants were a median 2% above those of a method in VASP, whose static constant erred by about 25% against measured oxides. That one was 1.6 to 1.8 times too high for five of nine films with much La or Zr, and only 0.4 to 0.6 of the four highest measured constants, those of Nb₂O₅, SrTa₂O₆, LaLuO₃ and a bismuth borate.", "electronic_dielectric_constant": 4.17, "static_dielectric_constant": 18.0, "mean_born_charges_e": {"Al": 2.95, "Hf": 4.98, "O": -2.47}}, "notes_on_the_results": {"remarks": ["1 of the 6 melts showed Bragg peaks at first, and ended amorphous only when cooled again, faster."]}, "run_times": ["r²SCAN+rVV10 relaxation, perturbation theory with a field and Allen–Feldman sums in our DFT code (98 atoms): 891 s on 16 vCPUs (AMD EPYC)."]}